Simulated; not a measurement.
{"formula": "Cd(OH)2", "space_group": "Cm", "property": "band gap under pressure", "method": {"name": "r²SCAN, from cells of slightly less and more volume with the shape and atoms relaxed, at 0 K", "program": "dft", "known_error": "In our tests of r²SCAN on nine mostly stiff crystals without moments, the gap's dE/d ln V was on average 1.0 eV from the measured one and its dE/dP 7 meV per GPa, though a soft crystal's error per GPa can be many times that."}, "notes": ["The remaining notes are on the crystal's structure and ground state.", "The gap of an oxide of Zn, Cd, In or tetravalent Sn in r²SCAN is often half the real one."], "caution": "Some of these results are doubtful; see the notes after them.", "values": {"gap_slope_with_pressure_meV_per_GPa": 19.6, "gap_slope_with_log_volume_eV": -1.24, "least_direct_gap_slope_with_log_volume_eV": -0.67, "hydrostatic_bulk_modulus_GPa": 63.4}, "measured": ["Measured on Cd(HO)2 (P-3m1): bulk modulus 37.6 GPa (powder, 300 K, X-ray diffraction in a diamond anvil cell)."], "structure": {"cell": {"a": 6.721, "b": 10.226, "c": 3.428, "beta": 122.06}, "sites": [["Cd", "4b", 0, 0.1529, 0], ["O", "2a", 0.1119, 0, 0.6022], ["O", "2a", 0.688, 0, 0.6288], ["O", "4b", 0.3821, 0.2194, 0.3792], ["H", "2a", 0.2813, 0, 0.7776], ["H", "2a", 0.6747, 0, 0.3335], ["H", "4b", 0.4813, 0.141, 0.4766]], "relaxed_in": "r²SCAN", "starting_structure": "a calculated one from the Materials Project"}, "ground_state": {"method": "r²SCAN", "program": "dft", "energy_above_hull_meV_per_atom": 0, "band_gap_eV": 2.31, "magnetic_order": "none"}, "notes_on_the_results": {"notes": ["With 2% less and more volume (steps of 0.02 in ln V), and the shape and atoms relaxed, the pressure changes by +1.34 and −1.20 GPa, which is a bulk modulus of 63.4 GPa. Each 1% of volume changes a by 0.24%, b by 0.33% and c by 0.32%, and the angles too.", "The r²SCAN gap changes by +22 meV when squeezed and by −28 meV when stretched, so dE/d ln V is −1.24 eV and dE/dP is 19.6 meV per GPa.", "The least direct gap changes by +14 meV when squeezed and by −13 meV when stretched, so its dE/d ln V is −0.67 eV and its dE/dP is 10.6 meV per GPa.", "A slope of under 1 eV in the volume is within the method's error, so even its sign is unsure.", "The remaining notes are on the crystal's structure and ground state.", "The crystal's relaxation moved far from the starting structure."]}, "run_times": {"this_property": ["r²SCAN relaxation in a fixed cell, 9 runs (10 atoms, 396 k-points): from 8 s (2 steps) to 16 s (4 steps) on 16 vCPUs (AMD EPYC), summing to 1.8 min.", "r²SCAN single point with band energies, 3 runs (10 atoms, 96 k-points, bands at 64 k-points): 8 to 9 s each on 4 vCPUs (AMD EPYC), summing to 25 s.", "Together these used 31 vCPU-minutes."]}}